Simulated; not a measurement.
{"fragment": "Ru(cyclo[CCHCHCHCHCH])", "formula": "RuC6H5", "face": "Ru(10-15)", "about": "Part of a network of reactions for the thermal atomic layer deposition of Ru on itself. The slab was cut from the crystal at rev-vdW-DF2's lattice (a = 2.711, c = 4.276 Å), and is 7.2 Å thick, with its lowest 50% of atoms held. It has narrow (0001) terraces, between steps of both close-packed sorts. In rev-vdW-DF2's tests of this slab with Cl, CO and an adatom, a finer k-mesh than the energies' moved an energy of adsorption by up to 0.01 eV (0.6%), a wider cell (where the site was the same) by 0.01 eV (0.6%), and more held layers by 0.13 eV (7.0%), where the percentages are of those energies' mean size.", "method": "Plane-wave PAW DFT. rev-vdW-DF2 made the structures and vibrations, from starts that learned potentials proposed, and r²SCAN+rVV10, optB88-vdW and RPBE are single points on those structures. optB88-vdW is close kin to rev-vdW-DF2, so their agreement shows little, and RPBE has no dispersion, so it binds large fragments too weakly. A star marks what is adsorbed. Each fragment is alone in its cell on a clean face, where a film that grows is crowded and rough. Energies are electronic, with no zero-point energy unless they say so. The slab is Ru80, with its lowest 40 atoms held, in a cell of 1.35 nm² by 22.5 Å, with a dipole correction. Its k-mesh is 2×2 shifted for structures and 3×3 for energies, which are extrapolated from a Gaussian smearing of 0.2 eV. Each energy had a search for lower electronic states. rev-vdW-DF2's also tested for a magnet, and the other methods have spin only where it found one. Free molecules and solids were relaxed in rev-vdW-DF2 too, in cells and meshes of their own, and each method has one cutoff for them and the slab. Atoms count as bonded within 1.22 times the sum of their covalent radii plus 0.1 Å, and hollows of different stacking aren't told apart. Wavenumbers are with the slab held still, so by the reduced mass the stretch of a bond to one of its atoms is too low, by up to about half where that atom is much the lighter.", "search": "The learned potential PET-MAD relaxed 112 starts, which were made by docking it at random sites. It then tried 96 changes to the lowest. Another learned potential relaxed 144 more starts. DFT relaxed 5 of the proposed structures.", "known_errors": ["Against 9 binding energies of H, O and small molecules on Ru, Rh and Ir, derived from measurements, the mean absolute error was 0.33 eV (29% of the mean size) in rev-vdW-DF2, 0.49 (43%) in r²SCAN+rVV10, 0.33 (29%) in optB88-vdW and 0.29 (25%) in RPBE. In rev-vdW-DF2, all of them were too strong. RPBE's error is mostly that of NH₃ and two alkanes, which it binds too weakly or not at all. In rev-vdW-DF2, 7 differences between them of over 0.2 eV (0.61 on average) were 25% off, and 100% had the right sign. So rev-vdW-DF2 missed our pass mark (0.2 eV and 25%, with differences under 50% off and 85% right in sign). Trends between faces are barely tested. No measured case had a halogen, a precursor or a large ligand, or was on Mo or a compound.", "In all 26 whole reactions that were checked against tabulated enthalpies (of metal halides, carbonyls and RuO₄), all four methods put the way from the gaseous precursor to the film too far uphill, by a mean 1.6 to 1.9 eV a molecule (47% to 57% of the mean size). Their spread doesn't show this error, and how it's shared among the steps is unknown.", "A random 75 early fragments were searched again, about three times as hard and from another seed. In rev-vdW-DF2 that found a state over 0.1 eV lower (3% of a mean formation energy) in 6 of them, by at most 0.8 eV. The larger ones among them had had about 50 to 65 starts on PET-MAD, where later ones have 112."], "first_starts_that_became_something_else_on_PET-MAD": {"Ru(CHCHCHCHCHC)*": 1, "RuH(cyclo[CCHCHCCHCH])*": 1, "Ru(cyclo[CCHCHCCHCH])* + H*": 1, "Ru(cyclo[CCCHCHCHCH])* + H*": 1, "others": 3}, "formation_energy_eV": {"reaction": "Ru(solid) + 6 CH4(g) → Ru(cyclo[CCHCHCHCHCH])* + 9.5 H2(g)", "rev-vdW-DF2": 4.72, "r²SCAN+rVV10": 5.29, "optB88-vdW": 4.81, "RPBE": 6.9, "range": "2.18 eV, 40% of their mean size (0.57 eV without RPBE)", "signs": "agree"}, "in_rev-vdW-DF2": {"bonded": "Ru to 5 Ru; C to 1 Ru (×3); C to 2 Ru", "bonds_to_the_slab_Å": {"Ru1–Ru(s)": [2.47, 2.47, 2.57, 2.57, 2.68], "C2–Ru(s)": [2.15], "C5–Ru(s)": [2.16], "C7–Ru(s)": [2.49, 2.54], "C9–Ru(s)": [2.16]}, "own_bonds_Å": {"Ru1–C2": 2.08, "C2–C3": 1.45, "C3–C5": 1.43, "C5–C7": 1.44, "C7–C9": 1.44, "C2–C11": 1.45, "C9–C11": 1.43}, "bader_charge_e": -0.4, "bader_charges_e": {"Ru1": 0.13, "C2": -0.3, "C3": -0.09, "C5": -0.12, "C7": -0.11, "C9": -0.12, "C11": -0.09}, "work_function_eV": {"clean": 4.87, "with_it": 4.32}, "d_band_centre_of_the_bonded_atoms_when_clean_eV": -1.42, "largest_move_of_a_slab_atom_Å": 0.11, "wavenumbers_cm-1": "47 100 105 179 188 230 250 255 267 468 475 557 592 631 731 746 843 847 856 901 947 972 978 1095 1102 1214 1288 1338 1353 1401 1402 2993 2997 3059 3061 3095", "poses_and_their_eV_above_it_on_the_structures_mesh": [["Ru to 5 Ru; C to 1 Ru (×3); C to 2 Ru", 0.0], ["Ru to 5 Ru; C to 1 Ru (×4)", 0.0], ["Ru to 5 Ru; C to 1 Ru (×6)", 0.07], ["Ru to 5 Ru; C to 1 Ru (×6)", 0.08], ["Ru to 5 Ru; C to 2 Ru; C to 1 Ru", 0.45]], "structure_Å": "Ru1 0.00 0.00 0.55; C2 -1.88 -0.19 1.42; C3 -2.47 -1.49 1.68; H4 -1.80 -2.36 1.75; C5 -3.82 -1.64 2.12; H6 -4.13 -2.55 2.63; C7 -4.66 -0.46 2.14; H8 -5.68 -0.56 2.53; C9 -4.06 0.85 2.12; H10 -4.55 1.69 2.62; C11 -2.71 0.96 1.67; H12 -2.23 1.95 1.73; Ru(s) -0.28 1.40 -1.47; Ru(s) 0.02 -1.43 -1.47; Ru(s) -2.37 -0.25 -0.68; Ru(s) 1.93 1.57 -0.12; Ru(s) 2.22 -1.11 -0.12; Ru(s) -4.40 -1.87 0.05; Ru(s) -4.70 0.89 0.05"}, "notes_on_the_results": {"doubts": ["It has a ring that lies on the slab, and holds its Ru by only one carbon, so it's well on the way to splitting."]}, "run_times": ["a search for a fragment's poses with the learned potential PET-MAD (92 atoms): 2,431 s on 16 vCPUs (Intel Xeon).", "relaxations with a learned potential, and not DFT (92 atoms): 27 s on one shared H100.", "rev-vdW-DF2 relaxation of a slab, 6 runs (80 to 92 atoms): 45 to 952 s each on 16 vCPUs (AMD EPYC, Intel Xeon).", "rev-vdW-DF2 single point on a slab, with a search for lower electronic states, 4 runs (80 to 92 atoms): 29 to 570 s each on 16 vCPUs (AMD EPYC, Intel Xeon).", "r²SCAN+rVV10 single point on a slab, with a search for lower electronic states, 2 runs (80 to 92 atoms): 156 to 198 s each on 16 vCPUs (AMD EPYC).", "optB88-vdW single point on a slab, with a search for lower electronic states, 2 runs (80 to 92 atoms): 54 to 68 s each on 16 vCPUs (AMD EPYC).", "RPBE single point on a slab, with a search for lower electronic states, 2 runs (80 to 92 atoms): 37 to 56 s each on 16 vCPUs (AMD EPYC).", "rev-vdW-DF2 force constants of an adsorbate by finite differences in the DFT code, 2 runs (92 atoms): 1,008 to 1,591 s each on 16 vCPUs (Intel Xeon)."]}